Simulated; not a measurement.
{"formula": "TlAgSe2", "space_group": "P6_3/mcm", "property": "relaxed structure and ground state", "method": {"name": "AM05", "program": "VASP 6.6.1", "in_general": "The crystal is relaxed with density functional theory in VASP, a plane-wave PAW code, using AM05, a GGA functional, with spin. DFT starts from a learned potential's guess (PET-MAD or PET-OMat) where that lies near the starting structure, and from the starting structure too where the guess goes far. A few collinear magnetic orders are tried wherever a moment survives, and the relaxation keeps the starting symmetry unless such an order lowers it. All this is at 0 K, for perfectly ordered crystals, without zero-point energy, spin–orbit coupling, a Hubbard U or long-range dispersion forces. VASP gives the energies, forces and stresses, and our own optimiser moves the atoms and the cell, with the stress corrected for the finite cutoff."}, "caution": "Some of these results are doubtful; see the notes after them.", "values": {"volume_Å3_per_atom": 27.71, "density_g_per_cm3": 7.04, "formation_energy_eV_per_atom": 0.09, "band_gap_eV": 0.0, "magnetic_order": "none"}, "structure": {"cell": {"a": 10.281, "c": 7.265}, "sites": [["Tl", "2a", 0, 0, 0.25], ["Tl", "4c", "1/3", "2/3", 0.25], ["Ag", "6g", 0.2877, 0, 0.25], ["Se", "12i", 0.2025, 0.405, 0]], "relaxed_in": "AM05", "starting_structure": "a measured one from the Crystallography Open Database", "before_relaxation": {"space_group": "P-31m", "cell": {"a": 9.7, "c": 8.25}, "sites": [["Tl", "2e", 0, 0, 0.242], ["Tl", "4h", "1/3", "2/3", 0.242], ["Ag", "6k", 0.35, 0, 0.242], ["Se", "6i", 0.142, 0.858, 0], ["Se", "6j", 0.142, 0.858, 0.5]]}}, "measured": ["The calculation began from the structure of COD 1509541 (Kristallografiya 10 199 1965)."], "notes_on_the_results": {"notes": ["Relaxed TlAgSe₂: space group P6_3/mcm, 24 atoms in the primitive cell, 27.71 Å³ per atom, 7.04 g/cm³", "The crystal began in space group P-31m with 24 atoms in the primitive cell, and ended within 0.03 Å of this higher symmetry.", "Neighbours: Tl1 has 3 Ag at 2.96 Å and 2 Tl at 3.63 Å. Tl2 has 6 Se at 2.95 Å [TlSe₆ trigonal prism]. Ag has 4 Se at 2.56 Å and 1 Tl at 2.96 Å [AgSe₄ square]. Se has 2 Ag at 2.56 Å (132° apart) and 2 Tl at 2.95 Å.", "DFT ends in this structure both from the starting structure and from a learned potential's guess.", "Formation energy: 0.090 eV per atom, from hcp Tl (space group P6_3/mmc), fcc Ag (space group Fm-3m) and trigonal Se (space group P3_121).", "Magnetism: no moments. No lower state came from starting with parallel spins.", "Band gap (AM05): none, so it is a metal. The density of states at the Fermi level, averaged over about 0.1 eV, is 0.60 per eV per atom."], "on_the_method": {"caveats": ["This structure dates from 1965 and is probably wrong: it has flat rings of six Se, and most of its Tl has no bond to Se."]}}, "run_times": {"this_calculation": ["The learned potential PET-MAD, first guess at the structure, which DFT may not use (24 atoms): 13 s on 4 vCPUs (AMD EPYC).", "VASP, AM05 single point, 4 runs (24 atoms, light settings): from 1.8 min (12 k-points, spin-polarised) to 5.5 min (45 k-points, spin-polarised) on 32 vCPUs (AMD EPYC), summing to 12 min.", "The learned potential PET-OMat, finite-difference Hessian to precondition DFT's relaxation, 6 runs (24 atoms): 9 to 12 s each on 4 vCPUs (AMD EPYC), summing to 62 s.", "VASP, AM05 relaxation, 6 runs (24 atoms): from 5.3 min (12 k-points, 3 steps) to 52 min (12 k-points, 23 steps) on 32 vCPUs (AMD EPYC), summing to 1.9 h.", "VASP, AM05 single point with band energies (24 atoms, 96 k-points, bands at 45 k-points): 7.4 min on 32 vCPUs (AMD EPYC).", "Together these used 71 vCPU-hours."]}}